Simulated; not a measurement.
{"formula": "CrNbN", "space_group": "P4/nmm", "property": "magnetic moments under pressure", "method": {"name": "r²SCAN, from cells of slightly less and more volume with the shape and atoms relaxed, at 0 K", "program": "dft", "known_error": "In our tests of r²SCAN on three strongly magnetic metals, the net moment's fall with pressure was within 12% of the measured one in two of them, but three times too small in YFe₂, and in 29 crystals whose d ln m/d ln V was 1 or more, another meta-GGA found no magnetic order in half, and typically differed by a factor of two in the rest."}, "notes": ["r²SCAN can give V, Cr or Mn moments that are too large, or that the real metal lacks, and may then make it far too soft. In one test, on ten metals in which a third or more of the atoms were of those elements and had at least 1 μB, three bulk moduli were 24 to 43% below the measured ones, and the rest within 18%.", "The remaining notes are on the crystal's structure and ground state.", "r²SCAN can give a metal moments that are too large, or that the real one lacks, and can choose the wrong order.", "r²SCAN puts the magnetic metals Cr, Fe and Co too low in energy beside many of their compounds, so this crystal's energy above the hull may be too high."], "values": {"log_moment_slope_with_log_volume": 5.73, "hydrostatic_bulk_modulus_GPa": 224}, "structure": {"origin_choice": 2, "cell": {"a": 3.027, "c": 7.405}, "sites": [["Cr", "2c", 0.25, 0.25, 0.0895], ["Nb", "2c", 0.25, 0.25, 0.6745], ["N", "2c", 0.25, 0.25, 0.3636]], "relaxed_in": "r²SCAN", "starting_structure": "a measured one from the Crystallography Open Database"}, "ground_state": {"method": "r²SCAN", "program": "dft", "energy_above_hull_meV_per_atom": 70, "magnetic_order": "antiferromagnetic"}, "notes_on_the_results": {"notes": ["With 2% less and more volume (steps of 0.02 in ln V), and the shape and atoms relaxed, in the same magnetic order, the pressure changes by +4.73 and −4.22 GPa, which is a bulk modulus of 224 GPa. Each 1% of volume changes a by 0.31% and c by 0.38%.", "The integral of the spin density's size, which is 0.65 μB per atom, changes by −11.67% when squeezed and by +11.27% when stretched, so d ln m/d ln V is 5.73."]}, "run_times": {"this_property": ["r²SCAN relaxation in a fixed cell, 5 runs (12 atoms, 676 k-points, spin-polarised): from 17 s (3 steps) to 20 s (4 steps) on 16 vCPUs (AMD EPYC), summing to 92 s."]}}